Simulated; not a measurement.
{"formula": "K2BaHgAs2", "space_group": "Pmc2_1", "property": "optical response and colour of a metal", "method": {"name": "r²SCAN+rVV10", "program": "dft", "known_error": "In our tests on 21 metals, its reflectance near 633 nm missed the measured one by 4 percentage points in the median, but by 19 to 28 in copper, TiN and AuAl₂, and in an earlier test by 38 in VN."}, "notes": ["The spectrum is that of independent particles, without local fields or spin–orbit coupling. The free electrons' damping isn't calculated, but taken as 0.1 eV. The transitions between bands are smeared by 0.1 eV, and their lifetimes, which would smooth peaks and dips, are left out.", "A reflectance is a flat surface's at normal incidence, and the colour is that of its mirror reflection in daylight. They and ε are means over polarisations. The film is free-standing and has that mean ε, and the sunlight is AM1.5G. The sphere is far smaller than the wavelength, and a value for a range is a mean over photon energy."], "caution": "Some of these results are doubtful; see the notes after them.", "values": {"unscreened_plasma_energy_of_free_electrons_eV": null, "polarisation_of_plasmon_and_onset": "none, as they are those of the mean ε", "lowest_plasmon_eV": null, "interband_onset_eV": null, "reflectance_percent": {"450 nm": 33, "550 nm": 35, "633 nm": 38, "650 nm": 38}, "permittivity_at_633_nm": {"ε1": 9.5, "ε2": 11}, "interband_ε2": {"0.5 eV": 1.4, "0.75 eV": 1.8, "1 eV": 2.5, "1.25 eV": 3.7, "1.5 eV": 5.1, "2 eV": 11, "3 eV": 9.4, "5 eV": 4.6}, "colour_CIELAB": {"L*": 66, "a*": 1, "b*": 2, "C*": 3}, "sunlight_absorbed_by_an_opaque_piece_percent": 66, "daylight_through_a_10_nm_film_percent": 42, "width_of_hyperbolic_range_eV": 0.0, "absorption_of_a_small_sphere_in_water_um2_per_um3": {"400 to 700 nm": 13, "700 to 1350 nm": 2.2}, "mean_interband_ε2_from_800_to_2500_nm": 2.9}, "structure": {"cell": {"a": 4.661, "b": 9.216, "c": 8.658}, "sites": [["K", "2a", 0, 0.1719, 0], ["K", "2b", 0.5, 0.0744, 0.3282], ["Ba", "2a", 0, 0.4564, 0.3786], ["Hg", "2b", 0.5, 0.3163, 0.664], ["As", "2a", 0, 0.1651, 0.6235], ["As", "2b", 0.5, 0.3906, 0.1086]], "relaxed_in": "r²SCAN+rVV10", "starting_structure": "a calculated one from the Alexandria database"}, "ground_state": {"method": "r²SCAN+rVV10", "program": "dft", "energy_above_hull_meV_per_atom": 14, "magnetic_order": "none"}, "notes_on_the_results": {"notes": ["In this method it is a semimetal, whose few free carriers depend on how the Fermi level is smeared. Their plasma energy comes out about 0.3 eV (0.5 along a, 0.2 along b and 0.2 along c), which is too rough to count as a value, and the plasmon gets none either.", "Up to 8 eV, the mean ε₂ of the transitions between bands has local peaks of 11 at 2.0 eV and 9.6 at 3.0 eV. It is already over 1 at 0.3 eV, the lowest energy that is looked at, so no onset is given.", "At 633 nm, by axis, ε is 9.8 + 14i along a, 9.9 + 5.4i along b and 8.9 + 14i along c. Depending on the polarisation, it reflects 42% along a, 31% along b and 43% along c, a contrast of 12 points.", "The absorption of a small sphere of it in water has no strong, clear peak between 0.5 and 5 eV, but rises to 70 μm² per μm³ by 5 eV. The sphere's plasmon needs ε₁ near −3.5 and a small ε₂.", "From 4.17 eV to 6.29 eV, ε₁ is negative for one polarisation and positive for another, and that is the widest of several such stretches. But to count as hyperbolic it has to be larger in size than ε₂ in both, and no such range is 0.05 eV wide. Within that stretch it comes nearest at 5.60 eV, where ε is −0.73 + 4.9i along a, −1.6 + 4.2i along b and 3.1 + 5.3i along c.", "The remaining notes are on the crystal's structure and ground state.", "The ground state's bands, in r²SCAN+rVV10, touch or overlap only slightly, and that functional can close a real gap."]}, "run_times": {"this_property": ["r²SCAN+rVV10 single point with independent-particle optics (12 atoms, 168 k-points, 84-point k-mesh for the optics, 189 bands, k·p interpolation between the k-points): 29 s on 16 vCPUs (AMD EPYC)."]}}